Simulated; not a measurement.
{"formula": "SrAlRuO6", "space_group": "P312", "property": "band gap and magnetic moments under pressure", "method": {"name": "r²SCAN, from cells of slightly less and more volume with the shape and atoms relaxed, at 0 K", "program": "dft", "known_error": "In our tests of r²SCAN on nine mostly stiff crystals without moments, the gap's dE/d ln V was on average 1.0 eV from the measured one and its dE/dP 7 meV per GPa, though a soft crystal's error per GPa can be many times that, and those tests say nothing of a magnet's slopes."}, "notes": ["The remaining notes are on the crystal's structure and ground state.", "r²SCAN can choose the wrong magnetic order, or give one to a crystal that really has none."], "caution": "Some of these results are doubtful; see the notes after them.", "structure": {"cell": {"a": 5.021, "c": 5.351}, "sites": [["Sr", "1a", 0, 0, 0], ["Al", "1d", "1/3", "2/3", 0.5], ["Ru", "1f", "2/3", "1/3", 0.5], ["O", "6l", -0.001, 0.3904, 0.6988]], "relaxed_in": "r²SCAN", "starting_structure": "a calculated one from the Alexandria database"}, "values": {"gap_slope_with_pressure_meV_per_GPa": 5.3, "gap_slope_with_log_volume_eV": -0.49, "least_direct_gap_slope_with_log_volume_eV": -0.5, "log_moment_slope_with_log_volume": 0.19, "hydrostatic_bulk_modulus_GPa": 91.9}, "ground_state": {"method": "r²SCAN", "program": "dft", "energy_above_hull_meV_per_atom": 114, "band_gap_eV": 0.2, "magnetic_order": "antiferromagnetic"}, "notes_on_the_results": {"notes": ["With 1% less and more volume (steps of 0.01 in ln V), and the shape and atoms relaxed, in the same magnetic order, the pressure changes by +0.94 and −0.90 GPa, which is a bulk modulus of 91.9 GPa. Each 1% of volume changes a by 0.17% and c by 0.66%.", "The r²SCAN gap changes by +5 meV when squeezed and by −5 meV when stretched, so dE/d ln V is −0.49 eV and dE/dP is 5.3 meV per GPa.", "The gap stays direct, so the least direct gap has nearly the same slope.", "The integral of the spin density's size, which is 0.12 μB per atom, changes by −0.20% when squeezed and by +0.19% when stretched, so d ln m/d ln V is 0.19.", "A slope of under 1 eV in the volume is within the method's error, so even its sign is unsure.", "The remaining notes are on the crystal's structure and ground state.", "Without a U, the gap in r²SCAN of a compound with moments on an open d shell can be several times too narrow.", "The ground state leaves out spin–orbit coupling, which is strong on Ru, and can change or remove the moments, and with them the order and any gap."]}, "run_times": {"this_property": ["r²SCAN relaxation in a fixed cell, 5 runs (18 atoms, 256 k-points, spin-polarised): from 8 s (1 step) to 25 s (4 steps) on 16 vCPUs, summing to 81 s.", "r²SCAN single point with band energies, 3 runs (18 atoms, 256 k-points, bands at 90 k-points, spin-polarised): 19 to 28 s each on 16 vCPUs, summing to 71 s.", "Together these used 41 vCPU-minutes."]}}